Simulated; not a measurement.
{"formula": "K2SnSbH", "space_group": "P2_1/m", "property": "effective masses", "method": {"name": "r²SCAN+rVV10 without spin–orbit coupling or phonons, as the bare bands' conductivity masses, averaged over each edge's carriers at 300 K", "program": "The DFT code and BoltzTraP2 26.3.1", "known_error": "In our tests against HSE06 with spin–orbit coupling, r²SCAN's mean masses were 8% off for the electrons of 12 semiconductors and 13% off for the holes of nine, which were mostly too light."}, "notes": ["A carrier's mass is the harmonic mean over directions.", "The distance to the next band is the least at one k-point, among the states within 0.1 eV of the edge.", "Spin–orbit coupling on its heavy atoms can change the masses markedly.", "Coordinates of k are in the reciprocal axes of the conventional cell.", "The remaining notes are on the crystal's structure and ground state.", "Without spin–orbit coupling, a narrow gap in r²SCAN+rVV10 of a compound of Sb, Te, Hg or Tl can be too wide as well as too narrow."], "structure": {"cell": {"a": 6.857, "b": 4.395, "c": 10.612, "beta": 102.56}, "sites": [["K", "2e", 0.1997, 0.25, 0.4105], ["K", "2e", 0.7076, 0.25, 0.9319], ["Sn", "2e", 0.6645, 0.25, 0.3167], ["Sb", "2e", 0.1586, 0.25, 0.7965], ["H", "2e", 0.416, 0.25, 0.2079]], "relaxed_in": "r²SCAN+rVV10", "starting_structure": "a calculated one from the Alexandria database"}, "values": {"electron_mass_mₑ": 0.2, "electron_masses_by_direction_mₑ": {"along b": 0.093, "at 6° from [10−1]": 0.26, "at 23° from the normal to the bc plane": 1.8}, "electron_density_of_states_mass_mₑ": 0.41, "effective_density_of_conduction_states_at_300_K_per_cm3": 6.5e+18, "conduction_bottom_at": "zone-boundary point k = (0.5, 0, −0.5)", "distance_to_the_next_conduction_band_eV": 0.34, "hole_mass_mₑ": 0.51, "hole_masses_by_direction_mₑ": {"at 4° from c": 0.23, "at 4° from the normal to the bc plane": 1.2, "along b": 1.3}, "hole_density_of_states_mass_mₑ": 0.69, "effective_density_of_valence_states_at_300_K_per_cm3": 1.4e+19, "valence_top_at": "zone-boundary point k = (0.5, 0, −0.5)", "distance_to_the_next_valence_band_eV": 1.03}, "ground_state": {"method": "r²SCAN+rVV10", "program": "dft", "energy_above_hull_meV_per_atom": 0, "magnetic_order": "none"}, "run_times": {"this_property": ["r²SCAN+rVV10 single point with band energies, 6 runs (10 atoms, 72 k-points): from 8 s (bands at 52 k-points) to 17 s (bands at 264 k-points) on 16 vCPUs (AMD EPYC), summing to 79 s.", "BoltzTraP2, band interpolation and Boltzmann transport (10 atoms, 3 bands, 830 irreducible k-points): 21 s on 4 vCPUs (AMD EPYC).", "Together these used 22 vCPU-minutes."]}}